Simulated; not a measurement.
{"material": "amorphous Si₄₂Al₂₃Ba₂₃Sr₁₂ oxynitride with 44% N", "nominal_atomic_percent": {"Al": 10.19, "Ba": 10.19, "N": 24.52, "O": 31.2, "Si": 18.6, "Sr": 5.31}, "how_its_cells_were_made": "The learned potential PET-MAD-S 1.6 cooled 6 melts of about 98 atoms (starting temperature 3500 to 4500 K) at 78 to 99 K/ps, with its pressure corrected to DFT's, to 45% of their starting temperature, and then to 300 K in a few ps. VASP, in r²SCAN+rVV10 without spin, then relaxed each glass's atoms and volume at 0 K. Springs kept the hot anions from pairing. So fast a quench leaves more disorder than a real glass has, and the composition may really crystallise or unmix.", "cell": "Number 1 of 6. One cell's values scatter about the glass's.", "atoms_in_the_cell": {"Al": 10, "Ba": 10, "N": 24, "O": 30, "Si": 18, "Sr": 5}, "structure": {"method": "A learned potential's quench, last relaxed in r²SCAN+rVV10 by our DFT code.", "cubic_cell_side_angstrom": 11.123, "positions_angstrom": {"Al": [[4.15, 10.32, 8.66], [9.95, 1.38, 3.6], [4.44, 6.19, 5.83], [4.83, 5.13, 8.82], [8.41, 10.66, 5.27], [7.18, 4.27, 4.33], [5.95, 9.88, 11.12], [9.99, 0.44, 7.75], [7.42, 1.69, 10.51], [11.11, 1.58, 10.82]], "Ba": [[2.18, 6.61, 2.96], [9.81, 8.32, 7.44], [9.13, 4.32, 9.13], [5.09, 2.63, 6.48], [4.65, 10.31, 5.24], [1.21, 10.34, 5.61], [1.33, 3.28, 7.1], [7.11, 6.25, 1.09], [6.58, 1.1, 2.6], [8.74, 9.15, 2.06]], "N": [[0.78, 1.83, 3.53], [9.46, 4.77, 0.57], [4.33, 7.39, 1.1], [8.86, 11.06, 3.57], [5.57, 5.4, 7.1], [3.88, 3.56, 8.72], [4.19, 6.92, 9.22], [5.67, 10.47, 7.65], [7.24, 3.04, 0.7], [0.65, 0.03, 7.97], [6.31, 1.73, 8.95], [7.47, 0.96, 6.24], [4.61, 2.32, 0.03], [5.78, 3.2, 4.01], [7.34, 6.11, 4.93], [9.78, 2.35, 2.03], [2.86, 6.57, 6.69], [3.35, 0.82, 9.01], [8.41, 10.7, 8.52], [1.46, 7.59, 8.83], [7.3, 11.05, 0.03], [9.37, 1.36, 10.31], [4.26, 9.57, 10.35], [7.79, 3.9, 6.15]], "O": [[1.06, 2.48, 0.87], [0.09, 6.01, 7.15], [1.22, 5.21, 5.02], [0.3, 4.51, 2.44], [0.73, 4.77, 9.22], [9.89, 10.62, 6.19], [8.18, 4.35, 2.9], [4.96, 4.45, 1.74], [10.07, 6.8, 2.34], [10.17, 6.82, 9.5], [6.27, 7.91, 3.11], [8.06, 6.34, 7.61], [2.76, 1.69, 5.49], [4.26, 5.45, 4.2], [3.35, 9.11, 7.6], [9.63, 2.19, 7.41], [3.36, 0.65, 3.21], [5.77, 4.82, 10.39], [5.45, 9.89, 1.75], [3.68, 8.71, 3.43], [7.6, 8.96, 5.21], [6.35, 8.16, 10.61], [9.42, 2.49, 4.84], [5.34, 7.76, 5.61], [0.67, 7.8, 5.34], [1.12, 0.07, 10.69], [1.02, 2.22, 9.47], [9.65, 9.63, 10.83], [3.08, 3.29, 3.25], [0.89, 6.25, 0.64]], "Si": [[4.5, 2.13, 9.43], [8.71, 3.57, 1.51], [6.94, 0.39, 7.9], [8.77, 10.84, 10.22], [4.55, 4.06, 3.34], [5.61, 3.62, 0.42], [2.96, 7.57, 8.11], [4.81, 8.46, 2.32], [0.41, 6.28, 8.84], [2.49, 1.85, 3.88], [6.7, 7.66, 4.71], [0.28, 2.86, 2.24], [1.61, 0.7, 9.15], [4.58, 7.88, 10.62], [7.19, 5.45, 6.58], [1.28, 6.46, 6.04], [10.68, 5.65, 1.34], [8.53, 2.36, 6.19]], "Sr": [[2.33, 4.2, 10.79], [3.2, 0.38, 0.84], [0.64, 8.61, 10.8], [6.35, 8.12, 8.06], [10.01, 5.32, 4.45]]}}, "density": {"method": "The volume that VASP's r²SCAN+rVV10 gave after the learned potential's quench.", "known_error": "It was 4% from the measured density (root mean square) in 45 oxide glasses and dense films.", "g_per_cm3": 4.11}, "thermal_conductivity": {"method": "Calculated by the harmonic theory of Allen and Feldman, in r²SCAN+rVV10 without spin, by our plane-wave PAW DFT code. That relaxed the cell's atoms again at its volume, to 0.003 eV/Å, and found its force constants by perturbation theory, at 500 eV and Γ. They were interpolated to 4×4×4 wavevectors, with the long-ranged forces of the Born charges. A mode's diffusivity sums its couplings to the others by the heat flux, and we gave that sum's delta function a Gaussian's standard deviation of 1.4 meV, which is four spacings of the lower half of the modes. The modes have Bose–Einstein statistics, and the structure is frozen at every temperature. Anharmonicity, the long free paths of sound waves, any electrons' heat and a film's interfaces are left out.", "known_error": "It usually reads low, and it failed its check on films. For about 55 bulk oxide glasses at room temperature, it gave a median 0.8 of the measured value, and 0.65 to 1.1 for eight in ten. About a quarter of those were measured as diffusivities, which we multiplied by our own heat capacities. For 19 oxide and nitride films the median was 0.8 too, but that range was 0.5 to 1.6, and it predicted the changes between one laboratory's films no better than assuming none. In–Zn and In–Ga–Zn oxides read 0.45 to 0.75, and no oxide of Hf or Zr could be checked. Other temperatures are nearly unchecked, and the cold values can be much lower still, as Si₃N₄'s was at 100 K.", "at_300_k_w_per_m_k": 0.653, "along_x_y_and_z_at_300_k_w_per_m_k": [0.663, 0.627, 0.667], "by_temperature_w_per_m_k": {"100 K": 0.323, "150 K": 0.446, "200 K": 0.537, "250 K": 0.603, "300 K": 0.653, "400 K": 0.719, "500 K": 0.759, "600 K": 0.784}}, "dielectric_response": {"method": "Perturbation theory in r²SCAN+rVV10 by our DFT code, on a shifted 2×2×2 mesh, with the ions' part from the harmonic modes at Γ. One soft mode can dominate that part in a cell.", "known_error": "These weren't themselves checked against measurements. In 356 oxide cells both constants were a median 2% above those of a method in VASP, whose static constant erred by about 25% against measured oxides. That one was 1.6 to 1.8 times too high for five of nine films with much La or Zr, and only 0.4 to 0.6 of the four highest measured constants, those of Nb₂O₅, SrTa₂O₆, LaLuO₃ and a bismuth borate.", "electronic_dielectric_constant": 3.53, "static_dielectric_constant": 12.0, "mean_born_charges_e": {"Al": 2.56, "Ba": 2.69, "N": -2.39, "O": -2.05, "Si": 2.99, "Sr": 2.52}}, "run_times": ["r²SCAN+rVV10 relaxation, perturbation theory with a field and Allen–Feldman sums in our DFT code (97 atoms): 469 s on 16 vCPUs (AMD EPYC)."]}